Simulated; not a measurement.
{"what": "One He atom of 25 eV hits a rearranged form of bare β-Si₃N₄(0001), along the normal, as an ion from a plasma would", "aimed_at": "a point 0.1 Å from the highest Si atom", "series": "Other records change one of the energy, the projectile, the angle, the aim and the surface.", "method": "Born–Oppenheimer dynamics on r²SCAN forces from plane-wave PAW DFT in VASP, at a cutoff of 400 eV, with the PAW files Si_GW, N_GW_new, H_GW and He_GW, the Γ point, Gaussian smearing of 0.08 eV and no dipole correction. Our script moved the atoms by velocity Verlet, with a varying time step. The slab was relaxed in r²SCAN, to forces of 0.02 eV/Å, and starts at rest, with no thermal or zero-point motion. The He arrives as a neutral atom with 25 eV far from the surface, and stands for an ion that has been neutralised on its way in. The atoms at the slab's back are on weak springs, with friction and a mass of at least 16 daltons, so that they take up the shock as a deep solid would. Atoms over 4.9 Å to the side of the first contact have a weaker friction, which takes up what would have spread sideways, unless the projectile has touched them or they're off their sites. Spin-polarised states are tried as atoms come loose. They're also tried every 70 steps while a bond is broken. If a trial's state is lower, and the atom or group that gains the moment is loose, that gets the difference back as motion, having been pulled back by too high a state. Otherwise the difference is lost. Whatever comes clear of the slab is taken out of the cell, and its energy is corrected for the rest of its way by calculating it and the slab apart. The run ends 60 fs after the last atom had 1 eV or was on its way out, or at a limit of time or steps. It goes on for up to 510 fs after the hardest collision while a halogen, or a projectile heavier than He, is driven in and most of the energy is potential, since it may then rebound. If a bond has changed, an atom other than H is over 2 Å from its place, or the slab has gained or lost an atom, it's then relaxed with its back held, which is a sudden quench.", "surface": "The slab was cut from the bulk crystal, with five atomic planes. Its lowest layers are held at the bulk's places, and their cut bonds are capped with H. Its top was annealed with the learned potential PET-MAD-S 1.6, and r²SCAN+rVV10 then chose among several forms. This is the cleaved face, whose threefold Si and twofold N atoms have states in the gap. The crystal's own narrow channels run straight through the slab, to its held back. All that, and any count in its name, describes the surface as it was first made. A further search with nothing added, on learned potentials and then in DFT, found a rearranged form, which is the start here. Its energy against the first, in eV a cell, is -1.51 in r²SCAN+rVV10, -1.93 in RPBE and -1.71 in rev-vdW-DF2. Back bonds broken: 3 Si–N. New ones: 9 Si–N. Pairs of tetrahedra that share an edge, which may be unusually reactive: 9, against 0 at first. A real surface needn't have this form. The cell is Si₄₅N₆₀H₁₈, over 150 Å², and 7.5 Å thick. Here only 60 atoms count as its back, and the rest are free.", "known_errors": "This is one trajectory, and no yield or mean. The first collision changes smoothly with the aim and the energy, but what leaves and what damage stays can change wholly with a shift of a few tenths of an Å, as a real surface's vibrations would bring. The surface is undamaged, where one under a plasma is soon disordered. The electrons stay in their ground state, so an ion's neutralisation energy and any heating of the electrons are left out. Along the part of its path that lies no more than 1 Å outside the slab, Lindhard and Scharff's formula puts the projectile's loss to them at 0.5 eV (2% of its energy), which is only a rough guide for so slow an atom, and ignores the slab's gap, which should lessen it. The usual cells' sizes and frictions were tested with the learned potential NEP89 and a ZBL repulsion, on 780 impacts of Ar at 25 to 75 eV on 13 surfaces, against cells of about 800 to 1,500 atoms, which for the amorphous ones were wider but no deeper. The projectile's fate was the same in 97%, and the energy that it kept differed by a mean 0.4% of the impact's. Where either cell lost an atom off its top, both lost as many in about 70%. The counts of broken bonds differed by 28% of their mean. This sort of impact hasn't been checked against measurements.", "depths": "Depths count down from the host's top, which is the highest atom of its own elements in the slab at rest, outside any loose molecule, and are negative above that. Bonds are judged by distance.", "first_atoms_near_the_line_of_flight_in_r²SCAN": [{"atom": "Si", "depth_Å": 0.61, "off_the_line_by_Å": 0.1, "bonded_to": "4 N", "its_shortest_bond_Å": 1.68, "Bader_charge_e": 3.01}, {"atom": "N", "depth_Å": 0.0, "off_the_line_by_Å": 1.66, "bonded_to": "2 Si", "its_shortest_bond_Å": 1.63, "Bader_charge_e": -2.14}, {"atom": "N", "depth_Å": 0.46, "off_the_line_by_Å": 1.78, "bonded_to": "3 Si", "its_shortest_bond_Å": 1.74, "Bader_charge_e": -2.22}, {"atom": "N", "depth_Å": 0.78, "off_the_line_by_Å": 1.71, "bonded_to": "3 Si", "its_shortest_bond_Å": 1.73, "Bader_charge_e": -2.25}], "outcome_in_r²SCAN": "The He is reflected, and keeps 16.30 eV (65.2% of its energy). Nothing else leaves within 137 fs. No bond is left broken or new.", "the_trajectory_in_r²SCAN": {"fs": 137, "steps": 99, "the_projectile's_greatest_depth_Å": -0.11, "its_closest_approaches_Å": {"N": 1.73, "Si": 0.79}, "what_came_clear": [{"what": "He", "through": "the top", "clear_after_fs": 19, "kinetic_energy_far_away_eV": 16.3, "degrees_from_the_normal": 27, "turned_by_degrees": 153, "cost_of_the_rest_of_its_way_when_taken_out_eV": 0.0}], "greatest_kinetic_energy_of_one_of_the_slab's_atoms_eV": {"Si": {"in_the_trajectory": 7.61, "from_a_head-on_collision_of_two_free_atoms": 10.92}, "N": {"in_the_trajectory": 2.85, "from_a_head-on_collision_of_two_free_atoms": 17.29}}, "where_the_energy_is_at_the_end_eV": {"the_motion_of_all_that_left": 16.3, "the_motion_of_all_that_stayed": 2.42, "potential_energy": 3.77, "taken_up_by_friction": 2.73, "lost_by_the_total's_error": -0.22}, "some_steps": {"columns": ["fs", "the projectile's depth, Å", "its kinetic energy, eV", "its nearest atom, Å", "the slab's kinetic energy, eV", "the potential energy, eV"], "rows": [[0.4, -2.37, 24.98, "N 2.90", 0.0, 0.02], [2.2, -1.72, 24.8, "Si 2.34", 0.0, 0.2], [4.1, -1.08, 23.86, "Si 1.69", 0.0, 1.13], [6.0, -0.45, 18.09, "Si 1.08", 0.05, 6.76], [7.6, -0.12, 1.75, "Si 0.79", 1.93, 21.5], [9.9, -0.37, 12.38, "Si 1.23", 7.67, 4.93], [12.4, -0.94, 15.41, "N 1.95", 6.68, 2.99], [14.7, -1.52, 16.15, "N 2.35", 5.38, 3.55], [17.1, -2.1, 16.28, "N 2.86", 5.26, 3.54], [58.7, null, null, null, 4.38, 3.64], [99.2, null, null, null, 3.7, 3.47]]}}, "starting_structure": {"about": "36 atoms at and beneath the first contact, relaxed in r²SCAN. All places are in Cartesian Å, with x and y from the aim, and z from the host's top. The line of flight crosses x = y = 0 at z = -0.61.", "cell": [[-6.579, 11.395, 0.0], [-13.158, 0.0, 0.0], [0.0, 0.0, 21.5]], "r²SCAN_gap_on_these_k-points_eV": 3.24, "atoms": ["N -1.66 -0.15 0.00", "N 1.42 1.08 -0.46", "N -2.75 2.45 -0.53", "N 3.83 -1.34 -0.53", "Si -0.09 -0.03 -0.61", "Si -2.83 0.76 -0.66", "Si 3.75 -3.03 -0.66", "N 1.02 -1.37 -0.78", "Si 2.49 -0.23 -0.90", "N -0.08 3.37 -1.71", "N -0.08 -4.23 -1.71", "Si 0.83 -2.71 -1.86", "Si 0.83 4.89 -1.86", "N -4.08 0.49 -1.88", "N 2.50 -3.31 -1.88", "N 2.50 4.29 -1.88", "Si -1.80 3.04 -1.93", "Si 4.78 -0.76 -1.93", "Si -1.80 -4.55 -1.93", "Si 0.87 1.90 -1.94", "N 3.69 0.58 -1.99", "N -2.89 -3.22 -1.99", "N -0.31 0.67 -2.19", "N 0.24 -1.99 -3.36", "Si -3.06 -2.25 -3.39", "N 1.83 1.86 -3.40", "Si 3.52 1.55 -3.39", "N -2.30 2.14 -3.40", "N -2.26 -0.73 -3.42", "Si -0.58 -0.43 -3.44", "Si -3.27 0.68 -3.44", "N -0.09 0.39 -4.86", "Si 0.93 1.79 -4.86", "Si 0.56 -2.84 -4.86", "N -0.11 3.16 -4.86", "Si -1.82 2.95 -4.86"]}, "run_times": ["r²SCAN relaxation in VASP (123 atoms): 603 s on 32 vCPUs (Intel Xeon).", "single points of a free atom or molecule in VASP, in several spin states (r²SCAN) (1 atoms): 33 s on 16 vCPUs (AMD EPYC).", "a leg of a r²SCAN trajectory in VASP (124 atoms): 3,153 s on 32 vCPUs (Intel Xeon).", "single points in VASP (r²SCAN, r²SCAN+rVV10, PBEsol, RPBE), 2 runs (123 to 124 atoms): 195 to 284 s each on 32 vCPUs (AMD EPYC, Intel Xeon).", "single points of a free atom or molecule in VASP, in several spin states (r²SCAN, r²SCAN+rVV10, PBEsol, RPBE) (1 atoms): 79 s on 16 vCPUs (AMD EPYC).", "r²SCAN single point in VASP, with Bader's charges by critic2 (123 atoms): 191 s on 32 vCPUs (Intel Xeon)."]}